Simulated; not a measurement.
{"formula": "BaCuAgSb2", "space_group": "I-4m2", "property": "Bader charges", "method": {"name": "r²SCAN+rVV10, with Bader's analysis of the density", "program": "our DFT code", "known_error": "In our tests on over 100 crystals, our DFT code's and VASP's mean charges of an element differed by 0.01 e in the median, and by about 0.3 e at most, in perchlorates, where our DFT code's match a calculation with all the electrons."}, "notes": ["A Bader charge is not an oxidation state: in a salt it's usually smaller, and in an alloy it also counts how the atoms share the space.", "Our own script averages the atoms' charges, and gives any maximum of the density on a bond between two like atoms of a non-metal or metalloid to those atoms.", "Electrons between the atoms, as in an electride, count as an atom's unless the density has a maximum there.", "The values leave out spin–orbit coupling."], "structure": {"cell": {"a": 4.743, "c": 11.366}, "sites": [["Ba", "2a", 0, 0, 0], ["Cu", "2c", 0, 0.5, 0.25], ["Ag", "2d", 0, 0.5, 0.75], ["Sb", "4e", 0, 0, 0.3709]], "relaxed_in": "r²SCAN+rVV10", "starting_structure": "a calculated one from the Alexandria database"}, "values": {"mean_charges_e": {"Ba": 1.3, "Cu": -0.01, "Ag": -0.21, "Sb": -0.54}, "mean_basin_volumes_Å3": {"Ba": 27.4, "Cu": 17.6, "Ag": 21.7, "Sb": 30.6}}, "ground_state": {"method": "r²SCAN+rVV10", "program": "our DFT code", "energy_above_hull_meV_per_atom": 84, "magnetic_order": "none"}, "notes_on_the_results": {"notes": ["The remaining notes are on the crystal's structure and ground state.", "The crystal lies 84 meV per atom above another structure of this formula, one from OQMD in space group P4/nmm."]}, "run_times": {"this_property": ["Our DFT code, r²SCAN+rVV10 single point with Bader charges (5 atoms, 864 k-points): 36 s on 4 vCPUs (Intel Xeon)."]}}